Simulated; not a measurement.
{"formula": "BaPdCuAl5", "space_group": "Imm2", "property": "optical response and colour of a metal", "method": {"name": "r²SCAN", "program": "dft", "known_error": "In our tests on 21 metals, its reflectance near 633 nm missed the measured one by 4 percentage points in the median, but by 19 to 28 in copper, TiN and AuAl₂, and in an earlier test by 38 in VN."}, "notes": ["The spectrum is that of independent particles, without local fields or spin–orbit coupling. The free electrons' damping isn't calculated, but taken as 0.1 eV. The transitions between bands are smeared by 0.1 eV, and their lifetimes, which would smooth peaks and dips, are left out.", "A reflectance is a flat surface's at normal incidence, and the colour is that of its mirror reflection in daylight. They and ε are means over polarisations. The film is free-standing and has that mean ε, and the sunlight is AM1.5G. The sphere is far smaller than the wavelength, and a value for a range is a mean over photon energy. The dip is the lowest clear local minimum from 390 to 750 nm, and its place is only rough.", "The lowest plasmon is taken as the first energy at which ε₁ rises through zero with an ε₂ under 2, or under 5 if that zero is sharp. The strongest peak of energy loss can lie far higher. Over 8 eV ε₁ often grazes zero, so the plasmon can be many eV wide, and another zero could have counted. Its energy hasn't been tested against measurement."], "values": {"unscreened_plasma_energy_of_free_electrons_eV": 4.95, "least_unscreened_plasma_energy_over_polarisations_eV": 4.35, "polarisation_of_plasmon_and_onset": "along a", "lowest_plasmon_eV": 12.7, "interband_onset_eV": null, "reflectance_percent": {"450 nm": 60, "550 nm": 58, "633 nm": 57, "650 nm": 56}, "permittivity_at_633_nm": {"ε1": 0.92, "ε2": 26}, "dip_in_reflectance": {"wavelength_nm": 720, "reflectance_percent": 53}, "interband_ε2": {"0.5 eV": 34, "0.75 eV": 34, "1 eV": 23, "1.25 eV": 28, "1.5 eV": 22, "2 eV": 26, "3 eV": 15, "5 eV": 5.0}, "colour_CIELAB": {"L*": 81, "a*": 0, "b*": -1, "C*": 1}, "sunlight_absorbed_by_an_opaque_piece_percent": 39, "daylight_through_a_10_nm_film_percent": 19, "width_of_hyperbolic_range_eV": 0.0, "absorption_of_a_small_sphere_in_water_um2_per_um3": {"400 to 700 nm": 13, "700 to 1350 nm": 5.6}, "mean_interband_ε2_from_800_to_2500_nm": 28}, "structure": {"cell": {"a": 4.152, "b": 7.311, "c": 10.163}, "sites": [["Ba", "2a", 0, 0, 0], ["Pd", "2b", 0, 0.5, 0.2278], ["Cu", "2b", 0, 0.5, 0.7603], ["Al", "2b", 0, 0.5, 0.9918], ["Al", "4d", 0, 0.1842, 0.3383], ["Al", "4d", 0, 0.187, 0.6567]], "relaxed_in": "r²SCAN", "starting_structure": "a calculated one from the Open Quantum Materials Database"}, "ground_state": {"method": "r²SCAN", "program": "dft", "energy_above_hull_meV_per_atom": 0, "magnetic_order": "none"}, "notes_on_the_results": {"notes": ["The free electrons' plasma energy is 4.95 eV (5.8 along a, 4.3 along b and 4.5 along c). The plasmon is given for light polarised along a, where the crystal conducts best. That polarisation's ε₁ first rises through zero at 1.64 eV, but with an ε₂ of 15 that is too damped to count as a plasmon. The lowest zero that is sharp, or has little loss, is the plasmon at 12.70 eV.", "For light polarised along a, the ε₂ of the transitions between bands is already over 1 at 0.3 eV, the lowest energy that is looked at, so no onset is given. A clear window, in which it stays under 1 just above the plasmon, is looked for only where the plasmon lies under 5 eV.", "At 633 nm, by axis, ε is 3.5 + 24i along a, 3.9 + 23i along b and −4.7 + 32i along c. Depending on the polarisation, it reflects 55% along a, 53% along b and 64% along c, a contrast of 10 points by the unrounded values.", "The absorption of a small sphere of it in water has no strong, clear peak between 0.5 and 5 eV, but rises to 102 μm² per μm³ by 5 eV. The sphere's plasmon needs ε₁ near −3.5 and a small ε₂.", "From 0.81 eV to 2.55 eV, ε₁ is negative for one polarisation and positive for another. But to count as hyperbolic it has to be larger in size than ε₂ in both, and no such range is 0.05 eV wide. Within that stretch it comes nearest at 1.04 eV, where ε is −25 + 25i along a, −3.4 + 21i along b and 17 + 30i along c."]}, "run_times": {"this_property": ["r²SCAN single point with independent-particle optics (8 atoms, 432 k-points, 55 empty bands, k·p interpolation between the k-points): 14 min on 4 vCPUs (AMD EPYC)."]}}